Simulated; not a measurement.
{"formula": "CsK2TlBr4", "space_group": "P2/m", "property": "Bader charges", "method": {"name": "r²SCAN+rVV10, with Bader's analysis of the density", "program": "our DFT code", "known_error": "In our tests on over 100 crystals, our DFT code's and VASP's mean charges of an element differed by 0.01 e in the median, and by about 0.3 e at most, in perchlorates, where our DFT code's match a calculation with all the electrons."}, "notes": ["A Bader charge is not an oxidation state: in a salt it's usually smaller, and in an alloy it also counts how the atoms share the space.", "Our own script averages the atoms' charges, and gives any maximum of the density on a bond between two like atoms of a non-metal or metalloid to those atoms.", "The values leave out spin–orbit coupling.", "The remaining notes are on the crystal's structure and ground state.", "Without spin–orbit coupling, the gap in r²SCAN+rVV10 of a halide of Tl or Pb is typically about 10% too narrow.", "With spin–orbit coupling a gap in r²SCAN+rVV10 is usually too narrow, so it needn't be nearer the real one than the gap without."], "structure": {"cell": {"a": 8.189, "b": 4.722, "c": 8.329, "beta": 109.04}, "sites": [["Cs", "1a", 0, 0, 0], ["K", "1f", 0, 0.5, 0.5], ["K", "1g", 0.5, 0, 0.5], ["Tl", "1e", 0.5, 0.5, 0], ["Br", "2m", 0.2566, 0, 0.7372], ["Br", "2n", 0.2689, 0.5, 0.2714]], "relaxed_in": "r²SCAN+rVV10", "starting_structure": "a calculated one from the Alexandria database"}, "values": {"mean_charges_e": {"Cs": 0.82, "K": 0.84, "Tl": 0.68, "Br": -0.8}, "mean_basin_volumes_Å3": {"Cs": 38.6, "K": 22.3, "Tl": 35.2, "Br": 46.0}}, "ground_state": {"method": "r²SCAN+rVV10", "program": "our DFT code", "energy_above_hull_meV_per_atom": 32, "magnetic_order": "none"}, "run_times": {"this_property": ["Our DFT code, r²SCAN+rVV10 single point with Bader charges (8 atoms, 120 k-points): 32 s on 4 vCPUs (Intel Xeon)."]}}